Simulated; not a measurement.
{"formula": "Y2ZnO4", "space_group": "Fd-3m", "property": "Bader charges", "method": {"name": "r²SCAN, with Bader's analysis of the density", "program": "our DFT code", "known_error": "In our tests on over 100 crystals, our DFT code's and VASP's mean charges of an element differed by 0.01 e in the median, and by about 0.3 e at most, in perchlorates, where our DFT code's match a calculation with all the electrons."}, "notes": ["A Bader charge is not an oxidation state: in a salt it's usually smaller, and in an alloy it also counts how the atoms share the space.", "Our own script averages the atoms' charges, and gives any maximum of the density on a bond between two like atoms of a non-metal or metalloid to those atoms.", "The remaining notes are on the crystal's structure and ground state.", "The gap in r²SCAN is typically 20 to 30% too narrow, by our tests."], "caution": "The crystal's structure or ground state is in some doubt; see the notes after the results.", "structure": {"origin_choice": 2, "cell": {"a": 9.265}, "sites": [["Y", "16c", 0, 0, 0], ["Zn", "8b", 0.375, 0.375, 0.375], ["O", "32e", 0.2448, 0.2448, 0.2448]], "relaxed_in": "r²SCAN", "starting_structure": "a calculated one from the Open Quantum Materials Database"}, "values": {"mean_charges_e": {"Y": 2.16, "Zn": 1.33, "O": -1.41}, "mean_basin_volumes_Å3": {"Y": 12.1, "Zn": 12.6, "O": 15.6}}, "ground_state": {"method": "r²SCAN", "program": "our DFT code", "energy_above_hull_meV_per_atom": 196, "magnetic_order": "none"}, "notes_on_the_results": {"notes": ["The remaining notes are on the crystal's structure and ground state.", "Another structure of this formula, one built by analogy with a form of Y₂HgO₄, in space group C2/m, lies 133 meV per atom below the crystal."]}, "run_times": {"this_property": ["Our DFT code, r²SCAN single point with Bader charges (14 atoms, 6×6×6 k-mesh): 10 s on 4 vCPUs (AMD EPYC)."]}}